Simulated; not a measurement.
{"formula": "CsI", "space_group": "Fm-3m", "property": "Bader charges", "method": {"name": "r²SCAN+rVV10, with Bader's analysis of the density", "program": "our DFT code", "known_error": "In our tests on over 100 crystals, our DFT code's and VASP's mean charges of an element differed by 0.01 e in the median, and by about 0.3 e at most, in perchlorates, where our DFT code's match a calculation with all the electrons."}, "notes": ["A Bader charge is not an oxidation state: in a salt it's usually smaller, and in an alloy it also counts how the atoms share the space.", "Our own script averages the atoms' charges, and gives any maximum of the density on a bond between two like atoms of a non-metal or metalloid to those atoms.", "The values leave out spin–orbit coupling.", "The remaining notes are on the crystal's structure and ground state.", "A real form can lie above another if it is made at high pressure or temperature. DFT can also misrank two forms, as r²SCAN puts rutile above anatase, and hcp Co above bcc.", "The gap of a halide in r²SCAN+rVV10 is typically 25 to 35% too narrow, by our tests.", "With spin–orbit coupling a gap in r²SCAN+rVV10 is usually too narrow, so it needn't be nearer the real one than the gap without."], "values": {"mean_charges_e": {"Cs": 0.82, "I": -0.82}, "mean_basin_volumes_Å3": {"Cs": 42.5, "I": 64.2}}, "structure": {"cell": {"a": 7.674}, "sites": [["Cs", "4a", 0, 0, 0], ["I", "4b", 0.5, 0.5, 0.5]], "relaxed_in": "r²SCAN+rVV10", "starting_structure": "a calculated one from the Materials Project"}, "ground_state": {"method": "r²SCAN+rVV10", "program": "our DFT code", "energy_above_hull_meV_per_atom": 41, "magnetic_order": "none"}, "notes_on_the_results": {"notes": ["The basins leave out 6% of the cell, where the density is under 0.001 electrons per bohr³.", "The remaining notes are on the crystal's structure and ground state.", "The crystal lies 41 meV per atom above another structure of this formula, a measured one (COD 9008790) in space group Pm-3m."]}, "run_times": {"this_property": ["Our DFT code, r²SCAN+rVV10 single point with Bader charges (2 atoms, 7×7×7 k-mesh): 5 s on 4 vCPUs (AMD EPYC)."]}}